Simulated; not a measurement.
{"formula": "CsBa2Ti2F11", "space_group": "I-4m2", "property": "electric field gradients and quadrupole couplings", "method": {"name": "r²SCAN+U (U = 1.4 eV on Ti)", "program": "dft", "known_error": "In our tests on 74 crystals, none a known magnet or with a U, 83 quadrupole couplings lay typically 10% from the measured ones, but small ones can be far off, and in four salts with nearly degenerate d orbitals Fe's Mössbauer splittings were mostly 1.6 to 3 times too large."}, "notes": ["The gradients are for atoms at rest. Vzz is the tensor's principal value of largest size. A coupling is the size of eQVzz/h, for the isotope's tabulated quadrupole moment Q (Stone, IAEA, INDC(NDS)-0833, 2021). A site's number counts its element's sites in the structure's order.", "The gradients are those of the magnetic state, whose order, uneven filling of the orbitals or slight distortion can give a site a gradient or an asymmetry that the structure's symmetry forbids. Where it makes a site's atoms differ, the largest is given. An NQR line leaves out the hyperfine field of that order, which would split it.", "The remaining notes are on the crystal's structure and ground state.", "In our tests on five chlorides and bromides, the gap in r²SCAN with a U was up to 1.5 eV too narrow. We have tested no fluoride, whose gap may be several eV too narrow.", "r²SCAN+U can choose the wrong magnetic order, or give one to a crystal that really has none.", "A U can give moments to a compound with one d electron that really has none, as it does the metal SrVO₃, and VO₂, whose ions really pair.", "With a U, an order of the d orbitals can distort a crystal far more than it really does."], "caution": "The crystal's structure or ground state is in some doubt; see the notes after the results.", "structure": {"cell": {"a": 5.967, "c": 16.048}, "sites": [["Cs", "2a", 0, 0, 0], ["Ba", "2c", 0, 0.5, 0.25], ["Ba", "2d", 0, 0.5, 0.75], ["Ti", "4e", 0, 0, 0.3762], ["F", "2b", 0, 0, 0.5], ["F", "4e", 0, 0, 0.2515], ["F", "16j", 0.2276, 0.2343, 0.3642]], "relaxed_in": "r²SCAN+U (U = 1.4 eV on Ti)", "starting_structure": "a calculated one, made by putting other elements into a structure from the Materials Project or the Crystallography Open Database and relaxing it with the learned potential PET-OMat"}, "values": {"sites": {"Cs": {"Vzz_1e21_V_per_m2": -8.99, "asymmetry": 0.0, "isotope": "133Cs", "quadrupole_coupling_size_MHz": 0.746, "highest_NQR_line_MHz": 0.16}, "Ba1": {"Vzz_1e21_V_per_m2": -2.73, "asymmetry": 0.0, "isotope": "137Ba", "quadrupole_coupling_size_MHz": 15.6, "highest_NQR_line_MHz": 7.79}, "Ba2": {"Vzz_1e21_V_per_m2": -0.57, "asymmetry": 0.0, "isotope": "137Ba", "quadrupole_coupling_size_MHz": 3.23, "highest_NQR_line_MHz": 1.62}, "Ti": {"Vzz_1e21_V_per_m2": 8.91, "asymmetry": 0.28, "Vzz_axis": "at right angles to c", "isotope": "49Ti", "quadrupole_coupling_size_MHz": 53.2, "highest_NQR_line_MHz": 11.3}, "F1": {"Vzz_1e21_V_per_m2": 7.03, "asymmetry": 0.0}, "F2": {"Vzz_1e21_V_per_m2": 2.27, "asymmetry": 0.74}, "F3": {"Vzz_1e21_V_per_m2": 2.6, "asymmetry": 0.62}}}, "ground_state": {"method": "r²SCAN+U", "program": "dft", "energy_above_hull_meV_per_atom": 13, "magnetic_order": "ferromagnetic", "kind_of_order_is_decided_in_this_method": false}, "notes_on_the_results": {"notes": ["The remaining notes are on the crystal's structure and ground state.", "The crystal's structure is within 0.1 Å of space group I4/mmm.", "The crystal's relaxation began in space group I4/mmm with 16 atoms in the primitive cell, and didn't keep that symmetry.", "The magnetic order is undecided, since the lowest states are too close to rank with confidence.", "The electrons with a U may settle in several states, and this is the lowest that a search found in this cell."]}, "run_times": {"this_property": ["r²SCAN+U single point with electric field gradients (16 atoms, 200 k-points, spin-polarised): 32 s on 16 vCPUs (Intel Xeon)."]}}